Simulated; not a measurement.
{"formula": "NiU3O10", "space_group": "P-1", "property": "electronic permittivity and Born charges", "method": {"name": "HSE06 perturbation theory, with the ions held, on the structure from r²SCAN+U (U = 2.4 eV on Ni and 1 eV on uranium), in its magnetic order", "program": "dft", "known_error": "In our tests of HSE06 on 15 magnetic insulators, beside four in which it gave no value or didn't finish, the electronic permittivity was typically 6% from the measured one, and no crystal's mean error was much over 10%, except in two compounds of Eu, whose values were 20 and 51% too high."}, "notes": ["The indices and the reflectance, at normal incidence, hold well below the gap and above the vibrations, and the polarisability is by Clausius and Mossotti's relation. A single permittivity is a mean over directions, and the single index and the reflectance follow from the mean electronic permittivity. The principal indices are listed lowest first, and the birefringence is their spread.", "Tensors have x along a and y in the plane of a and b, and a Born tensor is that of the atom at its site's listed position, with a row for each direction of the field. An element's sites are numbered in the structure's order.", "The structure's stability wasn't tested in HSE06.", "The values leave out spin–orbit coupling.", "The remaining notes are on the crystal's structure and ground state.", "In our tests on oxides of divalent Mn or Ni, the gap in r²SCAN with a U was mostly too narrow, by up to 1.8 eV.", "With spin–orbit coupling a gap in r²SCAN+U is usually too narrow, so it needn't be nearer the real one than the gap without.", "r²SCAN+U can choose the wrong magnetic order, or give one to a crystal that really has none."], "caution": "Some of these results are doubtful; see the notes after them.", "values": {"electronic_permittivity": 4.4, "refractive_index": 2.1, "principal_refractive_indices": [2.039, 2.06, 2.189], "birefringence": 0.149, "reflectance_below_the_gap": 0.125, "electronic_polarisability_Å3_per_formula_unit": 25.6, "electronic_permittivity_tensor": [[4.16, -0.01, -0.04], [-0.01, 4.4, 0.25], [-0.04, 0.25, 4.63]], "born_charges_e": [{"site": "Ni", "mean": 2.7, "tensor": [[2.94, -0.05, -0.16], [0.17, 2.66, -0.13], [0.12, -0.14, 2.49]]}, {"site": "U1", "mean": 6.65, "tensor": [[5.92, -0.6, -0.69], [-0.93, 7.53, 1.18], [-0.22, 0, 6.51]]}, {"site": "U2", "mean": 6.36, "tensor": [[6.1, 0.75, -0.13], [0.83, 5.94, -0.05], [-0.54, 0.53, 7.04]]}, {"site": "O1", "mean": -2.17, "tensor": [[-1.15, 0.25, -0.26], [0.27, -2.17, -1.4], [-0.34, -1.29, -3.18]]}, {"site": "O2", "mean": -2.27, "tensor": [[-2.91, -1.83, 1.47], [-1.57, -1.97, 1.03], [1.88, 1.47, -1.92]]}, {"site": "O3", "mean": -1.72, "tensor": [[-2.46, -1.14, 0.86], [-1.42, -1.64, 0.68], [0.57, 0.36, -1.08]]}, {"site": "O4", "mean": -2.36, "tensor": [[-1.49, 0.49, -0.53], [0.55, -2.38, -0.9], [-0.63, -1.25, -3.21]]}, {"site": "O5", "mean": -2.52, "tensor": [[-2.52, 1.8, -0.98], [1.71, -2.87, 0.11], [-0.89, 0.26, -2.16]]}]}, "structure": {"cell": {"a": 5.497, "b": 5.554, "c": 7.569, "alpha": 70.76, "beta": 70.64, "gamma": 73.11}, "sites": [["Ni", "1a", 0, 0, 0], ["U", "1b", 0, 0, 0.5], ["U", "2i", 0.4717, 0.5526, 0.2265], ["O", "2i", 0.0881, 0.9196, 0.2524], ["O", "2i", 0.2265, 0.3334, 0.3513], ["O", "2i", 0.2869, 0.2356, 0.8715], ["O", "2i", 0.3088, 0.69, 0.9628], ["O", "2i", 0.3212, 0.7153, 0.531]], "relaxed_in": "r²SCAN+U (U = 2.4 eV on Ni and 1 eV on uranium)", "starting_structure": "a calculated one from the Open Quantum Materials Database"}, "ground_state": {"method": "r²SCAN+U", "program": "dft", "energy_above_hull_meV_per_atom": 0, "magnetic_order": "antiferromagnetic"}, "notes_on_the_results": {"notes": ["The field's k-mesh was a little too coarse. So HSE06's response is corrected by half of the change that PBEsol+U shows from that mesh to a converged one, since HSE06's electronic permittivity changed by about that share in our tests. Uncorrected, the mean electronic permittivity is 4.37."]}, "run_times": {"this_property": ["HSE06 single point (28 atoms, 12 k-points, spin-polarised): 7.1 min on 16 vCPUs (AMD EPYC).", "HSE06 DFPT permittivity and Born charges with their ground state (28 atoms, 12 k-points, spin-polarised): 39 min on 32 vCPUs (AMD EPYC).", "PBEsol+U single point, 2 runs (28 atoms, spin-polarised): 32 s (24 k-points) and 96 s (105 k-points) on 16 vCPUs (AMD EPYC).", "PBEsol+U single point with band energies, 3 runs (28 atoms, 105 k-points, spin-polarised): from 84 s (bands at 15 k-points) to 2.3 min (bands at 109 k-points) on 16 vCPUs (AMD EPYC), summing to 5.8 min.", "PBEsol+U DFPT permittivity and Born charges with their ground state (28 atoms, 12 k-points, spin-polarised): 2.9 min on 16 vCPUs (AMD EPYC).", "PBEsol+U DFPT permittivity and Born charges with their ground state (28 atoms, 48 k-points, 192-point k-mesh for the field's response in a reduced basis, spin-polarised): 13 min on 32 vCPUs (AMD EPYC).", "Together these used 33 vCPU-hours."]}}